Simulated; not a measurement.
{"formula": "LaYIn2Se4", "space_group": "P2/m", "property": "electronic permittivity and Born charges", "method": {"name": "HSE06 perturbation theory, with the ions held, on the structure from r²SCAN+rVV10", "program": "dft", "known_error": "In our tests of HSE06 on 19 crystals without moments, the electronic permittivity was typically 2% from the measured one, and at worst 35% too low."}, "notes": ["The indices and the reflectance, at normal incidence, hold well below the gap and above the vibrations, and the polarisability is by Clausius and Mossotti's relation. A single permittivity is a mean over directions, and the single index and the reflectance follow from the mean electronic permittivity. The principal indices are listed lowest first, and the birefringence is their spread.", "Tensors have x along a and y in the plane of a and b, and a Born tensor is that of the atom at its site's listed position, with a row for each direction of the field. An element's sites are numbered in the structure's order.", "The structure's stability wasn't tested in HSE06."], "caution": "Some of these results are doubtful; see the notes after them.", "values": {"electronic_permittivity": 7.98, "refractive_index": 2.82, "principal_refractive_indices": [2.763, 2.768, 2.938], "birefringence": 0.175, "reflectance_below_the_gap": 0.228, "electronic_polarisability_Å3_per_formula_unit": 39.6, "electronic_permittivity_tensor": [[7.66, 0, 0], [0, 7.63, 0], [0, 0, 8.63]], "born_charges_e": [{"site": "La", "mean": 3.83, "tensor": [[4.46, 0, 0.09], [0, 4.02, 0], [0.14, 0, 3.01]]}, {"site": "Y", "mean": 3.58, "tensor": [[3.71, 0, -0.1], [0, 4.07, 0], [-0.16, 0, 2.95]]}, {"site": "In1", "mean": 2.35, "tensor": [[2.01, 0, 0.06], [0, 1.88, 0], [0.05, 0, 3.17]]}, {"site": "In2", "mean": 2.39, "tensor": [[1.83, 0, -0.06], [0, 1.92, 0], [-0.04, 0, 3.43]]}, {"site": "Se1", "mean": -3.03, "tensor": [[-2.95, 0, 0.06], [0, -3.05, 0], [-0.08, 0, -3.1]]}, {"site": "Se2", "mean": -3.04, "tensor": [[-3.06, 0, -0.06], [0, -2.89, 0], [0.09, 0, -3.18]]}]}, "structure": {"cell": {"a": 7.338, "b": 4.226, "c": 8.017, "beta": 107.63}, "sites": [["La", "1a", 0, 0, 0], ["Y", "1e", 0.5, 0.5, 0], ["In", "1f", 0, 0.5, 0.5], ["In", "1g", 0.5, 0, 0.5], ["Se", "2m", 0.274, 0, 0.7883], ["Se", "2n", 0.2509, 0.5, 0.2168]], "relaxed_in": "r²SCAN+rVV10", "starting_structure": "a calculated one from the Alexandria database"}, "ground_state": {"method": "r²SCAN+rVV10", "program": "dft", "energy_above_hull_meV_per_atom": 87, "magnetic_order": "none"}, "notes_on_the_results": {"notes": ["Where the gap without exact exchange is narrow or closed, as it is here, HSE06's electronic permittivity can be far off.", "The remaining notes are on the crystal's structure and ground state.", "At its size, the gap in r²SCAN+rVV10 is typically 20 to 40% too narrow, by our tests, and can be under half the real one."]}, "run_times": {"this_property": ["HSE06 single point (8 atoms, 36 k-points): 15 s on 16 vCPUs (Intel Xeon).", "HSE06 DFPT permittivity and Born charges with their ground state (8 atoms, 36 k-points, 360-point k-mesh for the field's response in a reduced basis, 480-point k-mesh for the sum of the electric susceptibility, 12-point k-mesh for the exact exchange in that response): 23 min on 32 vCPUs (AMD EPYC).", "Together these used 12 vCPU-hours."]}}